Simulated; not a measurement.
{"formula": "ScAl7N8", "space_group": "Cm", "property": "a dopant's or impurity's charge states, levels and formation energy", "of": {"defect": "H on N's site", "site": ["N", "4b", 0.0329, 0.2643, 0.1804]}, "series": ["Guests on N's site in ScAl7N8 (Cm)", "H on N's site in different crystals"], "results": {"r²SCAN": {"method": {"name": "r²SCAN supercell at one k-point, searched from several starting structures in PBEsol, corrected for its size, and set against HSE06's band edges, with the energies of the states that are stable or nearly so from a larger supercell of 128 atoms", "program": "VASP 6.6.1 for the supercells and the alignment of the band edges, and our DFT code for the host's permittivities, gap in HSE06 and competing phases, with our own scripts for the search, the relaxations and the size correction", "known_error": "As it's run here, against 16 measured levels of s and p elements on a site (12 in Si or Ge), this method was 0.09 eV off on average, or 7% of the gap (34% at worst), where guessing mid-gap is 31% off. That passed our mark. It gave no value for 2 more. The tests of the method as it's run here weren't blind: the calculation, and our rules for which values count, were refined after results on those cases had been seen, though nothing was fitted to them. Formation energies were checked only for 8 interstitial 3d metals in Si, and were 0.43 eV (16%) from measured ones on average, and mostly too low.", "formation_energies": "They are VASP's, all lowered by 0.16 eV, which is our DFT code's difference from it on single points at a charge of +2, each with its own elements. That is because VASP's PAW files here are lighter."}, "values": {"host_band_gap_in_HSE06_eV": 5.35, "stable_charges": [2, 1, 0, -1, -2], "transition_levels": [{"charges": "+2/+1", "above_valence_band_eV": 2.87, "below_conduction_band_eV": 2.48}, {"charges": "+1/0", "above_valence_band_eV": 3.18, "below_conduction_band_eV": 2.17}, {"charges": "0/-1", "above_valence_band_eV": 4.16, "below_conduction_band_eV": 1.19}, {"charges": "-1/-2", "above_valence_band_eV": 4.9, "below_conduction_band_eV": 0.45}], "formation_energy_with_fermi_level_at_valence_band_top_eV": {"+2": -3.57, "+1": -0.69, "0": 2.48, "-1": 6.64, "-2": 11.54, "-3": 17.65}, "formation_energy_with_fermi_level_in_mid_gap_eV": 1.78, "growth_for_these_energies": {"favours_the_defect": "most", "chemical_potentials_from_elements_at_0_K_eV": {"H": -0.71, "N": -3.05}, "in_equilibrium_with": ["the phases into which the crystal would decompose, in its place", "H₂ gas at 1000 K and 1 bar", "solid ScAl₃ from the Materials Project", "solid AlN from the Materials Project", "solid ScN from the Materials Project"]}, "unpaired_electrons": {"+2": 0, "+1": 1, "0": 0, "-1": 1, "-2": 0}, "capture_of_a_carrier": {"charge_before": 1, "captures": "hole", "zero_phonon_line_eV": 2.87, "relaxation_energy_eV": 1.19, "mean_phonon_energy_meV": 70, "huang_rhys_factor": 17.1, "classical_barrier_to_nonradiative_capture_eV": 0.59, "emission_peak_if_radiative_eV": 1.68, "emission_width_at_300_K_eV": 0.73}}, "bader_charges": {"method": "Bader's partition of r²SCAN's density in our DFT code, on VASP's structures and spins, in units of e. They are usually much smaller than formal charges.", "by_the_cell's_charge": {"+2": {"guest": -0.84, "atom_that_it_replaces": -2.34, "nearest_neighbours": [{"element": "Sc", "count": 1, "mean_charge": 1.87, "in_the_perfect_crystal": 1.87}, {"element": "Al", "count": 2, "mean_charge": 2.46, "in_the_perfect_crystal": 2.5}]}, "+1": {"guest": -0.89, "atom_that_it_replaces": -2.34, "nearest_neighbours": [{"element": "Sc", "count": 1, "mean_charge": 1.78, "in_the_perfect_crystal": 1.87}, {"element": "Al", "count": 2, "mean_charge": 2.46, "in_the_perfect_crystal": 2.5}]}, "0": {"guest": -0.9, "atom_that_it_replaces": -2.34, "nearest_neighbours": [{"element": "Sc", "count": 1, "mean_charge": 1.75, "in_the_perfect_crystal": 1.87}, {"element": "Al", "count": 2, "mean_charge": 2.38, "in_the_perfect_crystal": 2.5}]}, "−1": {"guest": -0.99, "atom_that_it_replaces": -2.34, "nearest_neighbours": [{"element": "Sc", "count": 1, "mean_charge": 1.64, "in_the_perfect_crystal": 1.87}, {"element": "Al", "count": 2, "mean_charge": 2.2, "in_the_perfect_crystal": 2.5}]}, "−2": {"guest": -0.91, "atom_that_it_replaces": -2.34, "nearest_neighbours": [{"element": "Sc", "count": 1, "mean_charge": 1.6, "in_the_perfect_crystal": 1.87}, {"element": "Al", "count": 2, "mean_charge": 1.8, "in_the_perfect_crystal": 2.5}]}}}, "second_code": {"method": "Our DFT code repeated the stable states in r²SCAN as single points on VASP's structures and spins, with its own PAW files and its own energies of the elements. It then searched each for a lower electronic state, with the spin free and the atoms held. The structures, the band edges, any change in a larger supercell and any hydrogen-like estimate are taken from the first calculation, so those aren't checked.", "levels_above_valence_band": {"(+2/+1)": {"VASP_eV": 2.87, "dft_eV": 2.9, "difference_as_percent_of_the_gap": 0.6}, "(+1/0)": {"VASP_eV": 3.18, "dft_eV": 3.2, "difference_as_percent_of_the_gap": 0.4}, "(0/−1)": {"VASP_eV": 4.16, "dft_eV": 4.16, "difference_as_percent_of_the_gap": 0.1}, "(−1/−2)": {"VASP_eV": 4.9, "dft_eV": 4.89, "difference_as_percent_of_the_gap": -0.1}}, "formation_energy_from_the_elements_in_mid_gap": {"VASP_eV": 4.27, "dft_eV": 4.12, "difference_as_percent": -3.7}, "search_by_charge": {"+2": "It found no state more than 0.05 eV lower.", "+1": "It found no state more than 0.05 eV lower.", "0": "It found no state more than 0.05 eV lower.", "−1": "It found no state more than 0.05 eV lower.", "−2": "It found no state more than 0.05 eV lower."}}, "g0w0": {"method": "Our DFT code ran G₀W₀ from r²SCAN, without spin–orbit coupling, on the host's own cell, with a k-mesh of 3×3×3, and on the defect's closed shells, with the supercell's 64 sites and one k-point. A closed shell's quasiparticle gives the level with the atoms held, and our own code corrects that for the cell's size, taking its charge as a point. VASP's energy of the relaxation that follows is added where an electron leaves, and subtracted where one arrives. A level that takes several electrons at once is the mean of its steps. These levels weren't converged in the cell's size or checked against measurements, and a d or f level can depend strongly on the functional from which G₀W₀ starts.", "host's_gap_eV": 5.98, "levels": {"(+2/+1)": {"r²SCAN's_level_as_percent_of_HSE06's_gap": 54, "G₀W₀'s_level_above_its_valence_band_eV": 3.22, "as_percent_of_its_gap": 54, "steps": [{"from_charge": 2, "to_charge": 1, "G₀W₀'s_level_with_the_atoms_held_eV": 4.06, "r²SCAN's_relaxation_energy_eV": 0.88, "change_in_a_larger_supercell_eV": 0.04}]}, "(+1/0)": {"r²SCAN's_level_as_percent_of_HSE06's_gap": 59, "G₀W₀'s_level_above_its_valence_band_eV": 3.31, "as_percent_of_its_gap": 55, "steps": [{"from_charge": 0, "to_charge": 1, "G₀W₀'s_level_with_the_atoms_held_eV": 2.19, "r²SCAN's_relaxation_energy_eV": 1.11, "change_in_a_larger_supercell_eV": 0.01}]}, "(0/−1)": {"r²SCAN's_level_as_percent_of_HSE06's_gap": 78, "G₀W₀'s_level_above_its_valence_band_eV": 4.54, "as_percent_of_its_gap": 76, "steps": [{"from_charge": 0, "to_charge": -1, "G₀W₀'s_level_with_the_atoms_held_eV": 5.11, "r²SCAN's_relaxation_energy_eV": 0.65, "change_in_a_larger_supercell_eV": 0.07}]}, "(−1/−2)": {"r²SCAN's_level_as_percent_of_HSE06's_gap": 92, "G₀W₀'s_level_above_its_valence_band_eV": 5.13, "as_percent_of_its_gap": 86, "steps": [{"from_charge": -2, "to_charge": -1, "G₀W₀'s_level_with_the_atoms_held_eV": 4.36, "r²SCAN's_relaxation_energy_eV": 0.7, "change_in_a_larger_supercell_eV": 0.07}]}}}}, "HSE06": {"method": {"name": "HSE06 supercell at one k-point, with the atoms relaxed from where r²SCAN left them after a search in PBEsol, and corrected for its size, with r²SCAN's changes of energy in a larger supercell of 128 atoms", "program": "Our DFT code, after the semilocal runs in VASP 6.6.1, with our own scripts for the search, the relaxations and the size correction", "known_error": "As it's run here, against 18 measured levels of s and p elements on a site (13 in Si or Ge), this method was 0.08 eV off on average, or 9% of the gap (36% at worst), and mostly too high, where guessing mid-gap is 32% off. That passed our mark. The tests of the method as it's run here weren't blind: the calculation, and our rules for which values count, were refined after results on those cases had been seen, though nothing was fitted to them."}, "values": {"host_band_gap_eV": 5.35, "stable_charges": [2, 1, 0, -1, -2], "transition_levels": [{"charges": "+2/+1", "above_valence_band_eV": 2.89, "below_conduction_band_eV": 2.45}, {"charges": "+1/0", "above_valence_band_eV": 3.06, "below_conduction_band_eV": 2.29}, {"charges": "0/-1", "above_valence_band_eV": 4.14, "below_conduction_band_eV": 1.21}, {"charges": "-1/-2", "above_valence_band_eV": 4.76, "below_conduction_band_eV": 0.58}], "capture_of_a_carrier": {"charge_before": 1, "captures": "hole", "zero_phonon_line_eV": 2.89, "relaxation_energy_eV": 1.22, "mean_phonon_energy_meV": 73, "huang_rhys_factor": 16.7, "classical_barrier_to_nonradiative_capture_eV": 0.58, "emission_peak_if_radiative_eV": 1.68, "emission_width_at_300_K_eV": 0.74}}}, "DD-RSH-CAM": {"method": {"name": "DD-RSH-CAM supercell at one k-point, with the atoms relaxed from where r²SCAN left them after a search in PBEsol, and corrected for its size, with r²SCAN's changes of energy in a larger supercell of 128 atoms", "program": "Our DFT code, after the semilocal runs in VASP 6.6.1, with our own scripts for the search, the relaxations and the size correction", "known_error": "As it's run here, against 16 measured levels of s and p elements on a site (13 in Si or Ge), this method was 0.10 eV off on average, or 10% of the gap (42% at worst), and mostly too high, where guessing mid-gap is 31% off. That passed our mark. It gave no value for 2 more. The tests of the method as it's run here weren't blind: the calculation, and our rules for which values count, were refined after results on those cases had been seen, though nothing was fitted to them."}, "values": {"host_band_gap_eV": 6.0, "stable_charges": [2, 1, 0, -1, -2], "transition_levels": [{"charges": "+2/+1", "above_valence_band_eV": 3.43, "below_conduction_band_eV": 2.58}, {"charges": "+1/0", "above_valence_band_eV": 3.61, "below_conduction_band_eV": 2.39}, {"charges": "0/-1", "above_valence_band_eV": 4.7, "below_conduction_band_eV": 1.31}, {"charges": "-1/-2", "above_valence_band_eV": 5.33, "below_conduction_band_eV": 0.67}], "capture_of_a_carrier": {"charge_before": 1, "captures": "hole", "zero_phonon_line_eV": 3.43, "relaxation_energy_eV": 1.35, "mean_phonon_energy_meV": 72, "huang_rhys_factor": 18.6, "classical_barrier_to_nonradiative_capture_eV": 0.8, "emission_peak_if_radiative_eV": 2.08, "emission_width_at_300_K_eV": 0.78}}}}, "agreement": "The functionals r²SCAN, HSE06 and DD-RSH-CAM agree that this defect can turn positive (a donor level) or negative (an acceptor level), and that it is stable at a charge of +2, +1, 0, −1 and −2. A level counts here however deep it is, and needn't dope the crystal. Of the levels that can be compared, (+2/+1) differs most: r²SCAN, HSE06 and DD-RSH-CAM put it 54%, 54% and 57% of the way up their gaps, and differ by 3% of the gap. These results aren't independent: the hybrids start from r²SCAN's structures and spins, or from each other's, and try no other charge, and r²SCAN takes HSE06's band edges.", "formation_energy_from_the_elements_in_mid_gap": {"about": "The guest comes from its element at 0 K, and any atom that it replaces returns to its own, so no compound limits their chemical potentials. The Fermi level is in the middle of HSE06's gap, and each method has its own lowest charge there. The elements have r²SCAN's structures and magnetic orders in each method, but for weak moments and moves worth under 0.05 eV, and any change that r²SCAN found in a larger supercell is added in each. Unless it's noted otherwise, the r²SCAN and rev-vdW-DF2 values are VASP's, shifted by our DFT code's difference from it on single points in r²SCAN. The HSE06 value comes from the same code and supercells as its levels, with no dispersion forces. The rev-vdW-DF2 value comes from single points in VASP on r²SCAN's structures and spins, at each charge within 0.5 eV of the lowest in r²SCAN. HSE06's and rev-vdW-DF2's formation energies haven't been checked against measurements.", "r²SCAN": {"program": "VASP, shifted towards our DFT code", "charge": 2, "energy_eV": 4.12}, "HSE06": {"program": "our DFT code", "charge": 2, "energy_eV": 4.03, "by_charge_with_fermi_level_at_valence_band_top_eV": {"+2": -1.32, "+1": 1.57, "0": 4.63, "−1": 8.77, "−2": 13.53}}, "rev-vdW-DF2": {"program": "VASP, shifted towards our DFT code", "charge": 2, "energy_eV": 4.08}, "agreement": {"on_the_sign": "they agree", "spread_eV": 0.09, "spread_as_percent_of_the_mean_size": 2}}, "explaining_quantities": {"about": "These are for the first supercell, and the charges that came out stable, except those whose energy is only an estimate. Each functional relaxes from the last one's structure, and stops once it's predicted to gain under 8 meV more (16 in r²SCAN, after its first step), so distances may be a few hundredths of an Å off its own minimum, or still the last one's. One k-point can split bonds that should be equal, by as much as 6% for a soft centre in a narrow gap, and so a splitting of that size doesn't show a real distortion. A guest's move off its site may be false too. Orbitals are Kohn–Sham ones at the supercell's one k-point, which misses the band edges, and count from that functional's own valence-band top with no correction for the cell's charge, so they aren't transition levels. The nearest atoms needn't all be bonded.", "host_band_edges_on_r²SCAN's_structure_with_the_mean_potentials_aligned": {"r²SCAN": {"valence_band_top_eV": 0.0, "conduction_band_bottom_eV": 4.67}, "HSE06": {"valence_band_top_eV": -0.62, "conduction_band_bottom_eV": 4.72}}, "host_static_permittivity_in_r²SCAN_principal_values": [8.4, 8.5, 10.1], "r²SCAN": {"moments_and_shares": "within VASP's atomic spheres", "nearest_atoms_of_the_replaced_atom_Å": {"Al": [1.87, 1.87, 1.88], "Sc": [2.03]}, "by_charge": {"+2": {"nearest_atoms_Å": {"Al": [1.94, 1.94, 2.58], "Sc": [2.04]}, "guest_off_its_site_Å": 0.23, "largest_move_of_a_host_atom_Å": 0.52, "the_cell's_moment_μB": 0, "highest_filled_orbital": {"eV": -0.07, "percent_on_the_guest": 0}, "lowest_empty_orbital": {"eV": 3.45, "percent_on_the_guest": 2}}, "+1": {"no_atom_moved_in_this_functional": true, "nearest_atoms_Å": {"Al": [1.78, 1.86], "Sc": [2.0], "N": [2.6]}, "guest_off_its_site_Å": 0.65, "largest_move_of_a_host_atom_Å": 0.26, "the_cell's_moment_μB": 1, "moment_on_the_guest_μB": 0.01, "highest_filled_orbital": {"eV": 2.02, "percent_on_the_guest": 4}, "lowest_empty_orbital": {"eV": 3.59, "percent_on_the_guest": 2}}, "0": {"nearest_atoms_Å": {"Al": [1.7, 1.94], "Sc": [1.93], "N": [2.38]}, "guest_off_its_site_Å": 1.29, "largest_move_of_a_host_atom_Å": 0.22, "the_cell's_moment_μB": 0, "highest_filled_orbital": {"eV": 1.95, "percent_on_the_guest": 8}, "lowest_empty_orbital": {"eV": 3.71, "percent_on_the_guest": 1}}, "-1": {"nearest_atoms_Å": {"Al": [1.71, 1.87], "Sc": [1.89], "N": [2.37]}, "guest_off_its_site_Å": 1.3, "largest_move_of_a_host_atom_Å": 0.26, "the_cell's_moment_μB": 1, "moment_on_the_guest_μB": 0.0, "highest_filled_orbital": {"eV": 2.9, "percent_on_the_guest": 1}, "lowest_empty_orbital": {"eV": 4.13, "percent_on_the_guest": 1}}, "-2": {"nearest_atoms_Å": {"Al": [1.75, 1.84], "Sc": [1.84], "N": [2.37]}, "guest_off_its_site_Å": 1.29, "largest_move_of_a_host_atom_Å": 0.29, "the_cell's_moment_μB": 0, "highest_filled_orbital": {"eV": 3.17, "percent_on_the_guest": 1}, "lowest_empty_orbital": {"eV": 5.0, "percent_on_the_guest": 1}}}}, "HSE06": {"moments_and_shares": "Hirshfeld's and Voronoi's, in our DFT code", "nearest_atoms_of_the_replaced_atom_Å": {"Al": [1.87, 1.88, 1.89], "Sc": [2.02]}, "by_charge": {"+2": {"nearest_atoms_Å": {"Al": [1.94, 1.95, 2.58], "Sc": [2.06]}, "guest_off_its_site_Å": 0.24, "largest_move_of_a_host_atom_Å": 0.52, "the_cell's_moment_μB": 0, "highest_filled_orbital": {"eV": -0.12, "percent_on_the_guest": 0}, "lowest_empty_orbital": {"eV": 4.29, "percent_on_the_guest": 21}}, "+1": {"nearest_atoms_Å": {"Al": [1.79, 1.87], "Sc": [2.03], "N": [2.6]}, "guest_off_its_site_Å": 0.66, "largest_move_of_a_host_atom_Å": 0.28, "the_cell's_moment_μB": 1, "moment_on_the_guest_μB": 0.05, "highest_filled_orbital": {"eV": 2.36, "percent_on_the_guest": 15}, "lowest_empty_orbital": {"eV": 4.42, "percent_on_the_guest": 15}}, "0": {"nearest_atoms_Å": {"Al": [1.72, 1.96], "Sc": [1.94], "N": [2.38]}, "guest_off_its_site_Å": 1.3, "largest_move_of_a_host_atom_Å": 0.25, "the_cell's_moment_μB": 0, "highest_filled_orbital": {"eV": 2.15, "percent_on_the_guest": 11}, "lowest_empty_orbital": {"eV": 4.53, "percent_on_the_guest": 10}}, "-1": {"nearest_atoms_Å": {"Al": [1.73, 1.89], "Sc": [1.9], "N": [2.36]}, "guest_off_its_site_Å": 1.31, "largest_move_of_a_host_atom_Å": 0.24, "the_cell's_moment_μB": 1, "moment_on_the_guest_μB": 0.03, "highest_filled_orbital": {"eV": 3.24, "percent_on_the_guest": 9}, "lowest_empty_orbital": {"eV": 4.85, "percent_on_the_guest": 8}}, "-2": {"nearest_atoms_Å": {"Al": [1.76, 1.85], "Sc": [1.86], "N": [2.36]}, "guest_off_its_site_Å": 1.31, "largest_move_of_a_host_atom_Å": 0.26, "the_cell's_moment_μB": 0, "highest_filled_orbital": {"eV": 3.41, "percent_on_the_guest": 7}, "lowest_empty_orbital": {"eV": 5.83, "percent_on_the_guest": 4}}}}, "DD-RSH-CAM": {"moments_and_shares": "Hirshfeld's and Voronoi's, in our DFT code", "nearest_atoms_of_the_replaced_atom_Å": {"Al": [1.87, 1.87, 1.88], "Sc": [2.02]}, "by_charge": {"+2": {"nearest_atoms_Å": {"Al": [1.96, 1.97, 2.61], "Sc": [2.04]}, "guest_off_its_site_Å": 0.23, "largest_move_of_a_host_atom_Å": 0.54, "the_cell's_moment_μB": 0, "highest_filled_orbital": {"eV": -0.14, "percent_on_the_guest": 0}, "lowest_empty_orbital": {"eV": 5.15, "percent_on_the_guest": 22}}, "+1": {"nearest_atoms_Å": {"Al": [1.79, 1.88], "Sc": [2.01], "N": [2.6]}, "guest_off_its_site_Å": 0.68, "largest_move_of_a_host_atom_Å": 0.28, "the_cell's_moment_μB": 1, "moment_on_the_guest_μB": 0.05, "highest_filled_orbital": {"eV": 2.44, "percent_on_the_guest": 15}, "lowest_empty_orbital": {"eV": 5.23, "percent_on_the_guest": 15}}, "0": {"nearest_atoms_Å": {"Al": [1.72, 1.98], "Sc": [1.96], "N": [2.39]}, "guest_off_its_site_Å": 1.3, "largest_move_of_a_host_atom_Å": 0.26, "the_cell's_moment_μB": 0, "highest_filled_orbital": {"eV": 2.35, "percent_on_the_guest": 12}, "lowest_empty_orbital": {"eV": 5.4, "percent_on_the_guest": 10}}, "-1": {"nearest_atoms_Å": {"Al": [1.73, 1.9], "Sc": [1.91], "N": [2.37]}, "guest_off_its_site_Å": 1.31, "largest_move_of_a_host_atom_Å": 0.23, "the_cell's_moment_μB": 1, "moment_on_the_guest_μB": 0.03, "highest_filled_orbital": {"eV": 3.47, "percent_on_the_guest": 10}, "lowest_empty_orbital": {"eV": 5.74, "percent_on_the_guest": 8}}, "-2": {"nearest_atoms_Å": {"Al": [1.76, 1.86], "Sc": [1.86], "N": [2.37]}, "guest_off_its_site_Å": 1.3, "largest_move_of_a_host_atom_Å": 0.26, "the_cell's_moment_μB": 0, "highest_filled_orbital": {"eV": 3.66, "percent_on_the_guest": 7}, "lowest_empty_orbital": {"eV": 6.76, "percent_on_the_guest": 4}}}}}, "structure": {"host": {"relaxed_in": "r²SCAN", "relaxed_by": "our DFT code", "cell": {"a": 10.037, "b": 6.322, "c": 7.426, "beta": 132.42}, "sites": [["Sc", "2a", 0, 0, 0], ["Al", "2a", 0.0914, 0, 0.6677], ["Al", "2a", 0.5068, 0, 0.0055], ["Al", "2a", 0.5827, 0, 0.6645], ["Al", "4b", 0.2545, 0.253, 0.5017], ["Al", "4b", 0.3413, 0.2476, 0.1728], ["N", "2a", 0.2063, 0, 1.0004], ["N", "2a", 0.2828, 0, 0.6684], ["N", "2a", 0.7005, 0, 0.0034], ["N", "2a", 0.7621, 0, 0.6476], ["N", "4b", 0.0329, 0.2643, 0.1804], ["N", "4b", 0.4455, 0.2523, 0.5034]], "starting_structure": "an ordered model of a disordered alloy, made by putting other elements into a structure from the Materials Project or the Crystallography Open Database and relaxing it with the learned potential PET-OMat"}, "defect_in_r²SCAN": {"supercell_vectors_Å": [[-5.012, 6.322, 5.48], [5.012, 6.322, -5.48], [-5.026, 6.322, -5.484]], "the_16_nearest_atoms_from_the_guest_by_charge_Å": {"+2": [["Al", 0.53, -0.22, 1.85], ["Al", 0.56, 1.49, -1.12], ["Sc", 0.36, -1.74, -1.02], ["Al", -2.56, -0.25, -0.11], ["N", -0.2, 1.32, 2.46], ["N", -0.16, 2.79, -0.07], ["N", 2.38, -0.23, 1.68], ["N", 2.45, 1.33, -1.04], ["Al", 3.03, -0.26, -0.11], ["N", -2.55, 1.32, -1.04], ["N", -0.11, 1.32, -2.86], ["N", -0.1, -1.82, 2.58], ["N", -2.67, -0.26, 1.73], ["N", 2.44, -1.8, -1.04], ["N", -2.61, -1.84, -1.05], ["Al", 0.46, 2.9, 1.69]], "+1": [["Al", 0.97, 0.21, 1.48], ["Al", -1.79, 0.22, -0.42], ["Sc", 0.88, -1.17, -1.36], ["N", -2.19, 0.22, 1.39], ["Al", 1.07, 1.88, -1.51], ["N", 0.4, -1.37, 2.3], ["N", 0.29, 1.79, 2.1], ["N", -2.11, -1.35, -1.41], ["N", 0.36, -2.94, -0.45], ["N", -2.01, 1.78, -1.4], ["Al", -1.52, -1.35, 2.27], ["N", 2.84, 0.25, 1.31], ["N", 0.36, 3.24, -0.45], ["Al", -1.6, 1.83, 2.24], ["Al", -1.52, -2.93, -0.48], ["Al", 0.96, -2.94, 1.32]], "0": [["Al", -1.42, 0.79, -0.53], ["Sc", 1.16, -0.55, -1.44], ["Al", 1.28, 0.88, 1.17], ["N", 0.75, -0.71, 2.15], ["N", -1.91, 0.87, 1.28], ["N", 0.68, -2.36, -0.56], ["Al", -1.18, -0.7, 2.12], ["N", -1.85, -0.74, -1.55], ["Al", -1.21, -2.3, -0.6], ["Al", 1.28, -2.31, 1.21], ["N", -1.83, -2.26, 1.21], ["Al", 1.37, 2.42, -1.5], ["N", 0.59, 2.42, 1.95], ["N", -1.69, 2.38, -1.49], ["Al", -1.29, 2.45, 2.11], ["N", 3.19, 0.88, 1.23]], "-1": [["Al", -1.34, 0.84, -0.66], ["Al", 1.28, 0.83, 1.08], ["Sc", 1.1, -0.49, -1.46], ["N", 0.71, -0.73, 2.14], ["N", -1.93, 0.88, 1.17], ["Al", -1.22, -0.68, 2.05], ["N", 0.63, -2.35, -0.62], ["N", -1.92, -0.73, -1.62], ["Al", -1.26, -2.27, -0.66], ["Al", 1.23, -2.29, 1.15], ["N", 0.56, 2.4, 1.88], ["Al", 1.26, 2.39, -1.56], ["N", -1.87, -2.24, 1.15], ["N", -1.79, 2.45, -1.58], ["Al", -1.32, 2.45, 2.03], ["N", 3.19, 0.9, 1.23]], "-2": [["Al", -1.31, -0.22, 1.13], ["Sc", 1.05, -1.48, 0.3], ["Al", 1.3, 1.3, 0.17], ["N", 0.63, 1.49, -1.72], ["N", -1.89, 1.42, 0.2], ["N", 0.52, -1.72, -1.73], ["Al", -1.29, 1.43, -1.61], ["N", -2.0, -1.78, 0.15], ["Al", -1.36, -1.72, -1.65], ["Al", 1.16, -0.15, -2.53], ["Al", 1.13, -0.18, 2.79], ["N", 0.56, 2.81, 1.13], ["N", -1.93, -0.14, -2.55], ["Al", -1.33, 2.95, 1.12], ["N", -2.01, -0.15, 2.96], ["N", 0.57, -3.38, 1.15]]}}}, "notes": {"on all the methods": ["Charges from +2 to −4 were calculated, in a supercell of 64 atoms whose images lie 9.8 Å apart. There, at one mean-value k-point, away from Γ, VASP relaxed 171 defect structures with PBEsol, and then, with r²SCAN, the best at each charge that the defect held. A relaxation stops, often at its first step in the second functional, once it is predicted to gain under 4 meV more in the first or 8 meV in the second (16 after its first step), and that gain is counted. One that runs out of steps may have up to 50 meV left. The size correction (after Kumagai and Oba) uses a static permittivity of 8.4 to 10.1 by axis. Of the structures in PBEsol, 52 began from random distortions on the reported site, at charges of +2, +1, 0, −1 and −2. Where PBEsol left other forms near the best there, the lowest few were relaxed in r²SCAN too. Last, six in PBEsol began from the best structure of a nearby charge. That stage found no clearly lower state that is counted. Since the first supercell's size can decide between close structures, one more of them, at a charge of +1, was relaxed in r²SCAN in a larger one too. No clearly lower state came of that. Each of three sites of N had its own search through the charges. The numbers here are for the site N5, on which the defect costs least in r²SCAN, to within 0.05 eV, at a charge of 0. Of the six sites that N has, only three were calculated.", "The levels on the other sites are only for information, and are from r²SCAN's energies in the first supercell, counted from HSE06's valence-band top. On N4 it costs 0.17 eV less in mid-gap, and has (+2/+1) at 3.08 eV; (+1/0) at 3.26 eV; (0/−1) at 4.06 eV; (−1/−2) at 4.93 eV. On N3 it costs 0.11 eV more in mid-gap, and has (+2/0) at 3.41 eV; (0/−1) at 4.60 eV; (−1/−2) at 4.95 eV.", "Only the nearest neighbours are listed, so longer bonds may be left out.", "An element's sites are numbered in the order in which the structure lists them.", "Every value leaves out spin–orbit coupling, which in r²SCAN hardly changes the host's gap.", "The host was relaxed with its symmetry kept. On a coarser k-mesh that both codes took, VASP's gap with the supercell's PAW files differs from our DFT code's in HSE06 by −0.011 eV (−0.2%), and in DD-RSH-CAM by −0.051 eV (−0.8%). The conduction-band bottom is set by our DFT code's gap, so depths below it from VASP's cells would change by as much against VASP's own.", "DD-RSH-CAM's share of exact exchange comes from the electronic permittivity in r²SCAN, and wasn't made self-consistent. Fitted to the screening in the random-phase approximation on r²SCAN's bands, its inverse range is 1.42 Å⁻¹.", "The search can still miss a lower structure. In 91 settled defects of a random sample, twelve further random starting structures at each charge that they held lowered the least energy at some Fermi level by over 0.1 eV in 11, in r²SCAN's first supercell. The median of those falls was 0.4 eV (17% of the gap), and the largest 1.9 eV. Counting unstable charges too, 27 of 424 states fell by over 0.1 eV. This record's values include no such further random structures.", "To scale any error here, 0.1 eV is 1.9% of this crystal's gap in HSE06. The tests and other runs of ours that the methods' notes cite mostly used earlier builds of the programs."], "on r²SCAN": ["Aligned by the mean electrostatic potential, HSE06's valence-band top lies 0.62 eV below r²SCAN's, and its conduction-band bottom 0.05 eV above r²SCAN's, whose gap is 4.67 eV with the supercell's settings. Unless it is said below, a deep level stays put while those edges move, so its depth changes by that edge's shift.", "With r²SCAN, VASP also relaxed the states that are stable or nearly so in a larger supercell, of 128 atoms whose images lie 11.9 Å apart, and corrected them likewise. That changed their energies by −0.03 eV at +2, +0.01 eV at +1, +0.02 eV at 0, +0.09 eV at −1 and +0.16 eV at −2. The results include those changes, while the structures and the relaxation that follows a capture are the first cell's. Any other charge takes the change of the nearest one that was repeated. Counting from the valence-band top, the first cell alone gave (+2/+1) at 2.83 eV; (+1/0) at 3.17 eV; (0/−1) at 4.08 eV; (−1/−2) at 4.83 eV.", "At a charge of +2, it has 2 Al at 1.94 Å and 1 Sc at 2.04 Å, where N had 3 Al at 1.88 Å and 1 Sc at 2.02 Å (of which 1 Al is now 2.58 Å away). At a charge of +1, with one unpaired electron and 57% of the atoms' spin on one Sc and one Al, it has 2 Al at 1.78 to 1.86 Å and 1 Sc at 2.00 Å, where N had 3 Al at 1.88 Å and 1 Sc at 2.02 Å (of which 1 Al is now 2.64 Å away), and lies 0.6 Å off the site. At a charge of 0, it has 2 Al at 1.70 to 1.94 Å and 1 Sc at 1.93 Å, where N had 3 Al at 1.88 Å and 1 Sc at 2.02 Å (of which 1 Al is now 3.16 Å away), and lies 1.3 Å off the site. At a charge of −1, with one unpaired electron and 43% of the atoms' spin on one Sc, it has 2 Al at 1.71 to 1.87 Å and 1 Sc at 1.89 Å, where N had 3 Al at 1.88 Å and 1 Sc at 2.02 Å (of which 1 Al is now 3.12 Å away), and lies 1.3 Å off the site. At a charge of −2, it has 2 Al at 1.75 to 1.84 Å and 1 Sc at 1.84 Å, where N had 3 Al at 1.88 Å and 1 Sc at 2.02 Å (of which 1 Al is now 3.02 Å away), and lies 1.3 Å off the site.", "These energies put the crystal 84 meV per atom above its competing phases of other formulas, so it is taken as level with them, which narrows the chemical potentials' range or fixes them.", "At a charge of +1 the defect can capture a hole from the valence-band top, which frees 2.87 eV. The atoms then move, by 2.1 amu^½ Å in mass-weighted distance, and give 1.19 eV to phonons, so the emission peaks at 1.68 eV. Of that relaxation, 0.29 eV is the correction for the cell's size, mostly for the ions' polarisation beyond it. The motion and its forces are only those within the cell. By the forces that set off that motion, the phonons' mean energy is 70 meV, and so the Huang–Rhys factor is 17. That makes the band 0.68 eV wide at half its height in the cold, and 0.73 eV at 300 K. The two states' parabolas cross 0.59 eV up, which is the classical barrier to capture without light. Any error in HSE06's gap passes into these energies. Stiff modes rule the phonons' mean energy, so the Huang–Rhys factor is a lower bound. The hole is taken from its band's edge, though by this method it first traps itself in this crystal, by 0.40 eV, which would lower the zero-phonon line by as much. In our tests of an earlier version of this method in GaN, emission peaks were 0.15 to 0.9 eV too low, or 4 to 26% of its gap.", "With the Fermi level at the valence-band top, the formation energy is 23.93 eV at a charge of −4. By these runs that charge is never stable, and in a larger cell the defect may not keep it.", "H₂ and N₂ are taken as no richer than at 1000 K and 1 bar, and all else is at 0 K. With the Fermi level less than 1.78 eV above the valence-band top its energy is below zero, so it would form until it had pushed the Fermi level back. No growth is in equilibrium with so unstable a crystal. ", "The size correction reaches 2.0 eV in the first supercell, so the energy at a charge of −3 is less sure. HSE06 often makes so wide a gap too narrow, by a few tenths of an eV or, in the widest, by over 2 eV, so levels may lie further from one edge or both than is given, and one just inside the true gap may be missed. The edges' error also passes into the formation energies of charged states, and of those with a shallow or localised carrier.", "The chemical potentials rest on energies at 0 K in r²SCAN, by our DFT code, of the elements, the host and any competing phases, each relaxed within its symmetry and searched for lower magnetic states in small cells. Those phases were picked from lists of known and predicted crystals by earlier calculations and learned potentials' estimates, so one may have been missed. Unmeasured cells that seem to be only the host with a little of the guest weren't counted."], "on HSE06": ["Our DFT code then relaxed the perfect cell and seven of the defect's structures in HSE06, on the same lattice. The perfect cell's atoms moved by up to 0.01 Å, which gained 0.01 eV, and the defect's structures were given the same moves beforehand. The valence-band top and the gap of 5.35 eV are HSE06's by our DFT code for the crystal's own cell, whose atoms were relaxed likewise, but on a k-mesh and with its symmetry kept. That hardly changed the gap.", "At each structure's end our DFT code searched for a lower electronic state, with the net spin free. The atoms were held in that search, so it can miss a state that is lower only once they have moved. For the states that count it found none more than 0.03 eV lower.", "With r²SCAN, VASP also relaxed the states that are stable or nearly so in a larger supercell, of 128 atoms whose images lie 11.9 Å apart, and corrected them likewise. That changed their energies by −0.03 eV at +2, +0.01 eV at +1, +0.02 eV at 0, +0.09 eV at −1 and +0.16 eV at −2. HSE06 wasn't run in that cell, and its energies at those charges are given the same changes. Any other charge takes the change of the nearest one that was repeated.", "As the Fermi level rises through the gap, the defect's charge goes from +2 to +1, then 0, then −1, then −2. (+2/+1) lies 2.89 eV above the valence-band top and 2.45 eV below the conduction-band bottom. (+1/0) lies 3.06 eV above the valence-band top and 2.29 eV below the conduction-band bottom. (0/−1) lies 4.14 eV above the valence-band top and 1.21 eV below the conduction-band bottom. (−1/−2) lies 4.76 eV above the valence-band top and 0.58 eV below the conduction-band bottom.", "Counting from the valence-band top, the study from r²SCAN's energies, in the same gap, has (+2/+1) at 2.87 eV; (+1/0) at 3.18 eV; (0/−1) at 4.16 eV; (−1/−2) at 4.90 eV.", "At a charge of +2, it has 2 Al at 1.95 Å and 1 Sc at 2.06 Å, where N had 3 Al at 1.88 Å and 1 Sc at 2.02 Å (of which 1 Al is now 2.58 Å away). At a charge of +1, with one unpaired electron and 53% of the atoms' spin on one Al and one Sc, it has 2 Al at 1.79 to 1.87 Å and 1 Sc at 2.03 Å, where N had 3 Al at 1.88 Å and 1 Sc at 2.02 Å (of which 1 Al is now 2.69 Å away), and lies 0.7 Å off the site. At a charge of 0, it has 2 Al at 1.72 to 1.96 Å and 1 Sc at 1.94 Å, where N had 3 Al at 1.88 Å and 1 Sc at 2.02 Å (of which 1 Al is now 3.16 Å away), and lies 1.3 Å off the site. At a charge of −1, with one unpaired electron and 43% of the atoms' spin on one Sc and one Al, it has 2 Al at 1.73 to 1.89 Å and 1 Sc at 1.90 Å, where N had 3 Al at 1.88 Å and 1 Sc at 2.02 Å (of which 1 Al is now 3.12 Å away), and lies 1.3 Å off the site. At a charge of −2, it has 2 Al at 1.76 to 1.85 Å and 1 Sc at 1.86 Å, where N had 3 Al at 1.88 Å and 1 Sc at 2.02 Å (of which 1 Al is now 3.03 Å away), and lies 1.3 Å off the site.", "The defect's own relaxation in HSE06 gained 0.01 eV at +2, 0.01 eV at +1, 0.01 eV at 0, 0.01 eV at −1, 0.02 eV at −2, 0.00 eV at −3 and 0.07 eV at −4.", "At a charge of +1 the defect can capture a hole from the valence-band top, which frees 2.89 eV. The atoms then move, by 2.1 amu^½ Å in mass-weighted distance, and give 1.22 eV to phonons, so the emission peaks at 1.68 eV. Of that relaxation, 0.29 eV is the correction for the cell's size, mostly for the ions' polarisation beyond it. The motion and its forces are only those within the cell. By the forces that set off that motion, the phonons' mean energy is 73 meV, and so the Huang–Rhys factor is 17. That makes the band 0.70 eV wide at half its height in the cold, and 0.74 eV at 300 K. The two states' parabolas cross 0.58 eV up, which is the classical barrier to capture without light. Any error in HSE06's gap passes into these energies. Stiff modes rule the phonons' mean energy, so the Huang–Rhys factor is a lower bound. This hybrid's light, as it's calculated here, wasn't checked against measurement.", "The charge +1 is stable by only 0.08 eV, which is within this method's error, so it may not be stable at all. HSE06 often makes so wide a gap too narrow, by a few tenths of an eV or, in the widest, by over 2 eV, so levels may lie further from one edge or both than is given, and one just inside the true gap may be missed."], "on DD-RSH-CAM": ["Our DFT code then relaxed the perfect cell and seven of the defect's structures in DD-RSH-CAM, on the same lattice. The perfect cell's atoms moved by up to 0.01 Å, which gained 0.01 eV, and the defect's structures were given the same moves beforehand. The valence-band top and the gap of 6.00 eV are DD-RSH-CAM's by our DFT code for the crystal's own cell, whose atoms were relaxed likewise, but on a k-mesh and with its symmetry kept. That hardly changed the gap. DD-RSH-CAM's share of exact exchange falls from 100% at short range to 22% at long range, which is the inverse of the crystal's electronic permittivity, and is half way between at 0.3 Å.", "At each structure's end our DFT code searched for a lower electronic state, with the net spin free. The atoms were held in that search, so it can miss a state that is lower only once they have moved. For the states that count it found none more than 0.03 eV lower.", "With r²SCAN, VASP also relaxed the states that are stable or nearly so in a larger supercell, of 128 atoms whose images lie 11.9 Å apart, and corrected them likewise. That changed their energies by −0.03 eV at +2, +0.01 eV at +1, +0.02 eV at 0, +0.09 eV at −1 and +0.16 eV at −2. DD-RSH-CAM wasn't run in that cell, and its energies at those charges are given the same changes. Any other charge takes the change of the nearest one that was repeated.", "As the Fermi level rises through the gap, the defect's charge goes from +2 to +1, then 0, then −1, then −2. (+2/+1) lies 3.43 eV above the valence-band top and 2.58 eV below the conduction-band bottom. (+1/0) lies 3.61 eV above the valence-band top and 2.39 eV below the conduction-band bottom. (0/−1) lies 4.70 eV above the valence-band top and 1.31 eV below the conduction-band bottom. (−1/−2) lies 5.33 eV above the valence-band top and 0.67 eV below the conduction-band bottom.", "Counting from the valence-band top, the study from r²SCAN's energies, in HSE06's gap of 5.3 eV, has (+2/+1) at 2.87 eV; (+1/0) at 3.18 eV; (0/−1) at 4.16 eV; (−1/−2) at 4.90 eV. That puts (+2/+1) 2.47 eV, (+1/0) 2.17 eV, (0/−1) 1.19 eV and (−1/−2) 0.45 eV below HSE06's conduction-band bottom.", "At a charge of +2, it has 2 Al at 1.96 Å and 1 Sc at 2.04 Å, where N had 3 Al at 1.88 Å and 1 Sc at 2.02 Å (of which 1 Al is now 2.61 Å away). At a charge of +1, with one unpaired electron and 53% of the atoms' spin on one Al and one Sc, it has 2 Al at 1.79 to 1.88 Å and 1 Sc at 2.01 Å, where N had 3 Al at 1.88 Å and 1 Sc at 2.02 Å (of which 1 Al is now 2.71 Å away), and lies 0.7 Å off the site. At a charge of 0, it has 2 Al at 1.72 to 1.98 Å and 1 Sc at 1.96 Å, where N had 3 Al at 1.88 Å and 1 Sc at 2.02 Å (of which 1 Al is now 3.17 Å away), and lies 1.3 Å off the site. At a charge of −1, with one unpaired electron and 53% of the atoms' spin on one Sc and two Al, it has 2 Al at 1.73 to 1.90 Å and 1 Sc at 1.91 Å, where N had 3 Al at 1.88 Å and 1 Sc at 2.02 Å (of which 1 Al is now 3.12 Å away), and lies 1.3 Å off the site. At a charge of −2, it has 2 Al at 1.76 to 1.86 Å and 1 Sc at 1.86 Å, where N had 3 Al at 1.88 Å and 1 Sc at 2.02 Å (of which 1 Al is now 3.04 Å away), and lies 1.3 Å off the site.", "The defect's own relaxation in DD-RSH-CAM gained 0.01 eV at +2, 0.02 eV at +1, 0.02 eV at 0, 0.02 eV at −1, 0.02 eV at −2, 0.01 eV at −3 and 0.11 eV at −4.", "At a charge of +1 the defect can capture a hole from the valence-band top, which frees 3.43 eV. The atoms then move, by 2.2 amu^½ Å in mass-weighted distance, and give 1.35 eV to phonons, so the emission peaks at 2.08 eV. Of that relaxation, 0.30 eV is the correction for the cell's size, mostly for the ions' polarisation beyond it. The motion and its forces are only those within the cell. By the forces that set off that motion, the phonons' mean energy is 72 meV, and so the Huang–Rhys factor is 19. That makes the band 0.74 eV wide at half its height in the cold, and 0.78 eV at 300 K. The two states' parabolas cross 0.80 eV up, which is the classical barrier to capture without light. Any error in DD-RSH-CAM's gap passes into these energies. Stiff modes rule the phonons' mean energy, so the Huang–Rhys factor is a lower bound. This hybrid's light, as it's calculated here, wasn't checked against measurement.", "The charge +1 is stable by only 0.09 eV, which is within this method's error, so it may not be stable at all."]}, "run_times": ["HSE06 single point, with a search for lower states, in our DFT code, 2 runs (64 atoms): 147 to 248 s each on 8 vCPUs (Intel Xeon).", "HSE06 relaxation, with a search for lower states, in our DFT code, 8 runs (64 atoms): 182 to 837 s each on 8 vCPUs (AMD EPYC, Intel Xeon).", "HSE06 band edges of the host in our DFT code (16 atoms): 15 s on 16 vCPUs (AMD EPYC).", "HSE06 relaxation of the host's own cell in our DFT code (16 atoms): 73 s on 8 vCPUs (Intel Xeon).", "HSE06 band edges of the host in our DFT code (16 atoms): 43 s on 8 vCPUs (AMD EPYC).", "DD-RSH-CAM single point, with a search for lower states, in our DFT code, 2 runs (64 atoms): 109 to 209 s each on 8 vCPUs (AMD EPYC, Intel Xeon).", "DD-RSH-CAM relaxation, with a search for lower states, in our DFT code, 8 runs (64 atoms): 229 to 868 s each on 8 vCPUs (AMD EPYC, Intel Xeon).", "DD-RSH-CAM band edges of the host in our DFT code (16 atoms): 23 s on 16 vCPUs (AMD EPYC).", "DD-RSH-CAM relaxation of the host's own cell in our DFT code (16 atoms): 127 s on 8 vCPUs (Intel Xeon).", "DD-RSH-CAM band edges of the host in our DFT code (16 atoms): 192 s on 8 vCPUs (Intel Xeon).", "HSE06 single point of a reference in our DFT code, 2 runs (2 atoms): 5 to 8 s each on 8 vCPUs (AMD EPYC).", "r²SCAN single point, with a search for lower states, in our DFT code, 6 runs (64 atoms): 23 to 104 s each on 8 vCPUs (AMD EPYC, Intel Xeon).", "r²SCAN single point of a reference in our DFT code, 2 runs (2 atoms): 3 to 4 s each on 8 vCPUs (AMD EPYC).", "G₀W₀ of the host in our DFT code (16 atoms): 19 s on 16 vCPUs (AMD EPYC).", "G₀W₀ of a doped supercell in our DFT code, 3 runs (64 atoms): 27 to 28 s each on 16 vCPUs (Intel Xeon)."]}